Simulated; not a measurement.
{"material": "amorphous Si₅₆B₂₅P₁₀Li₉ oxide", "nominal_atomic_percent": {"B": 8.96, "Li": 3.23, "O": 64.16, "P": 3.58, "Si": 20.07}, "how_its_cells_were_made": "The learned potential PET-MAD-S 1.6 cooled 6 melts of about 101 atoms (starting temperature 4100 to 4400 K) at 110 to 120 K/ps, with its pressure corrected to DFT's, to 45% of their starting temperature, and then to 300 K in a few ps. VASP, in r²SCAN+rVV10 without spin, then relaxed each glass's atoms and volume at 0 K. Springs kept the hot anions from pairing. So fast a quench leaves more disorder than a real glass has, and the composition may really crystallise or unmix.", "cell": "Number 4 of 6. One cell's values scatter about the glass's.", "atoms_in_the_cell": {"B": 9, "Li": 3, "O": 65, "P": 4, "Si": 20}, "structure": {"method": "A learned potential's quench, last relaxed in r²SCAN+rVV10 by our DFT code.", "cubic_cell_side_angstrom": 11.583, "positions_angstrom": {"B": [[11.07, 11.28, 2.52], [2.69, 0.94, 8.55], [0.84, 9.93, 9.76], [9.0, 6.96, 3.1], [11.16, 11.53, 6.41], [11.3, 6.94, 4.24], [4.83, 8.38, 5.19], [7.71, 2.41, 3.7], [0.63, 0.68, 9.95]], "Li": [[8.48, 10.65, 9.82], [9.21, 4.76, 9.79], [9.48, 8.05, 10.93]], "O": [[3.15, 10.77, 5.1], [0.89, 11.22, 6.2], [3.16, 0.49, 7.35], [10.3, 7.76, 7.21], [5.86, 5.18, 4.21], [10.97, 3.21, 4.47], [7.44, 9.61, 1.98], [0.35, 1.76, 10.7], [2.08, 9.58, 10.27], [10.36, 10.56, 6.97], [4.96, 9.4, 4.28], [9.17, 9.06, 8.83], [0.47, 5.7, 0.74], [8.02, 2.65, 2.38], [1.35, 0.79, 8.78], [5.34, 3.96, 1.96], [9.42, 6.53, 9.61], [0.31, 9.24, 8.72], [8.26, 3.33, 9.29], [5.22, 7.56, 7.88], [4.03, 4.03, 8.96], [8.83, 9.88, 11.51], [7.29, 2.46, 11.44], [7.76, 6.97, 7.58], [3.7, 8.23, 5.95], [9.76, 10.49, 2.24], [8.53, 7.24, 1.83], [1.02, 4.82, 3.11], [2.78, 9.17, 3.25], [10.76, 0.66, 3.56], [9.79, 2.18, 0.53], [1.7, 4.1, 5.49], [2.8, 4.52, 1.23], [4.31, 8.01, 10.5], [8.0, 0.81, 9.66], [5.91, 5.04, 7.42], [0.72, 7.87, 4.24], [4.81, 5.76, 0.19], [11.32, 5.83, 5.05], [4.15, 11.3, 2.79], [3.84, 3.46, 3.96], [5.99, 2.27, 9.35], [1.95, 7.07, 10.97], [10.33, 7.1, 3.29], [2.34, 1.65, 5.16], [3.44, 5.78, 7.04], [0.19, 11.02, 10.28], [4.01, 3.28, 6.5], [6.42, 2.67, 4.1], [2.68, 7.82, 8.45], [11.21, 7.94, 11.45], [5.88, 7.5, 5.29], [6.07, 7.38, 2.69], [8.65, 1.98, 4.57], [1.33, 7.87, 1.69], [3.5, 1.48, 9.49], [8.14, 6.6, 4.11], [4.4, 3.11, 11.33], [10.62, 1.15, 6.09], [7.96, 0.3, 1.21], [0.54, 3.07, 1.27], [6.32, 6.27, 9.74], [0.41, 10.23, 2.94], [11.55, 0.39, 1.36], [6.55, 7.84, 0.17]], "P": [[7.49, 2.19, 9.85], [0.76, 7.2, 0.41], [8.59, 10.46, 1.29], [3.76, 10.28, 3.75]], "Si": [[6.5, 6.64, 4.08], [10.27, 1.74, 4.61], [6.35, 6.44, 8.13], [4.49, 2.71, 9.78], [2.35, 0.27, 5.96], [0.42, 4.44, 4.56], [4.33, 4.33, 0.78], [4.37, 4.52, 7.46], [1.24, 4.47, 1.57], [10.53, 9.25, 7.87], [7.11, 8.03, 1.65], [5.47, 6.95, 10.94], [1.19, 8.87, 3.02], [2.78, 8.14, 10.03], [11.36, 1.8, 0.64], [3.72, 7.35, 7.31], [8.28, 1.89, 1.0], [2.97, 3.13, 5.27], [9.12, 7.4, 8.34], [5.37, 3.78, 3.56]]}}, "density": {"method": "The volume that VASP's r²SCAN+rVV10 gave after the learned potential's quench.", "known_error": "It was 4% from the measured density (root mean square) in 45 oxide glasses and dense films.", "caution": "Some of these results are doubtful; see the notes after them.", "g_per_cm3": 1.97, "notes_on_the_results": {"caution": ["In this cell, 9.6% of the volume lies over 2.2 Å from any atom, where another cell of this glass has 1%. Such holes can put the density, the conductivity and the dielectric constants far under a dense film's."]}}, "thermal_conductivity": {"method": "Calculated by the harmonic theory of Allen and Feldman, in r²SCAN+rVV10 without spin, by our plane-wave PAW DFT code. That relaxed the cell's atoms again at its volume, to 0.003 eV/Å, and found its force constants by perturbation theory, at 500 eV and Γ. They were interpolated to 4×4×4 wavevectors, with the long-ranged forces of the Born charges. A mode's diffusivity sums its couplings to the others by the heat flux, and we gave that sum's delta function a Gaussian's standard deviation of 1.6 meV, which is four spacings of the lower half of the modes. The modes have Bose–Einstein statistics, and the structure is frozen at every temperature. Anharmonicity, the long free paths of sound waves, any electrons' heat and a film's interfaces are left out.", "known_error": "It usually reads low, and it failed its check on films. For about 55 bulk oxide glasses at room temperature, it gave a median 0.8 of the measured value, and 0.65 to 1.1 for eight in ten. About a quarter of those were measured as diffusivities, which we multiplied by our own heat capacities. For 19 oxide and nitride films the median was 0.8 too, but that range was 0.5 to 1.6, and it predicted the changes between one laboratory's films no better than assuming none. In–Zn and In–Ga–Zn oxides read 0.45 to 0.75, and no oxide of Hf or Zr could be checked. Other temperatures are nearly unchecked, and the cold values can be much lower still, as Si₃N₄'s was at 100 K.", "at_300_k_w_per_m_k": 0.718, "along_x_y_and_z_at_300_k_w_per_m_k": [0.804, 0.754, 0.595], "by_temperature_w_per_m_k": {"100 K": 0.374, "150 K": 0.504, "200 K": 0.597, "250 K": 0.665, "300 K": 0.718, "400 K": 0.791, "500 K": 0.839, "600 K": 0.871}}, "dielectric_response": {"method": "Perturbation theory in r²SCAN+rVV10 by our DFT code, on a shifted 2×2×2 mesh, with the ions' part from the harmonic modes at Γ. One soft mode can dominate that part in a cell.", "known_error": "These weren't themselves checked against measurements. In 356 oxide cells both constants were a median 2% above those of a method in VASP, whose static constant erred by about 25% against measured oxides. That one was 1.6 to 1.8 times too high for five of nine films with much La or Zr, and only 0.4 to 0.6 of the four highest measured constants, those of Nb₂O₅, SrTa₂O₆, LaLuO₃ and a bismuth borate.", "electronic_dielectric_constant": 2.04, "static_dielectric_constant": 3.7, "mean_born_charges_e": {"B": 2.25, "Li": 1.05, "O": -1.55, "P": 3.36, "Si": 3.2}}, "run_times": ["r²SCAN+rVV10 relaxation, perturbation theory with a field and Allen–Feldman sums in our DFT code (101 atoms): 510 s on 16 vCPUs (AMD EPYC)."]}